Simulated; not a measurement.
{"material": "amorphous Si₂₂Ge₁₉As₇Se₅₂", "nominal_atomic_percent": {"As": 7.0, "Ge": 19.0, "Se": 52.0, "Si": 22.0}, "how_its_cells_were_made": "A learned potential (a NEP) cooled 6 melts of about 100 atoms (starting temperature 1200 K) at 0.7 K/ps, under 0.3 GPa, and another, PET-MAD, annealed them. VASP, in r²SCAN+rVV10 without spin, then relaxed each glass's atoms and volume at 0 K. The melts were cooled under a load, which was chosen to bring six trial glasses near their measured densities. So fast a quench leaves more disorder than a real glass has, and the composition may really crystallise or unmix.", "cell": "Number 3 of 6. One cell's values scatter about the glass's.", "atoms_in_the_cell": {"As": 6, "Ge": 19, "Se": 51, "Si": 22}, "structure": {"method": "A learned potential's quench, last relaxed in r²SCAN+rVV10 by our DFT code.", "cubic_cell_side_angstrom": 14.185, "positions_angstrom": {"As": [[1.91, 13.76, 14.1], [0.82, 13.23, 10.3], [13.27, 3.7, 13.87], [6.31, 10.4, 2.57], [3.5, 8.0, 8.79], [12.38, 0.32, 12.62]], "Ge": [[10.02, 6.15, 12.78], [2.32, 7.68, 1.44], [12.07, 1.71, 0.4], [5.66, 3.34, 11.61], [13.85, 6.35, 11.98], [9.69, 2.03, 1.08], [12.66, 9.14, 0.13], [1.12, 7.41, 8.89], [4.09, 1.37, 12.13], [2.44, 11.73, 12.75], [8.06, 5.25, 1.67], [12.12, 12.26, 13.87], [0.06, 7.17, 0.13], [13.09, 13.72, 8.69], [8.04, 9.16, 3.61], [5.5, 7.88, 2.0], [5.53, 4.91, 13.55], [0.18, 12.33, 0.84], [8.05, 2.51, 11.37]], "Se": [[8.56, 2.92, 6.6], [12.1, 9.65, 6.72], [12.03, 4.62, 12.01], [7.2, 7.4, 10.83], [0.01, 13.58, 5.37], [13.17, 1.07, 2.47], [3.34, 0.0, 6.25], [6.58, 13.54, 0.52], [10.41, 9.38, 3.26], [4.99, 4.59, 9.68], [0.91, 2.19, 8.12], [9.01, 13.54, 11.96], [2.82, 5.86, 3.22], [1.61, 10.57, 6.43], [8.65, 10.5, 9.83], [11.29, 6.77, 9.12], [8.37, 10.2, 13.57], [1.29, 5.6, 10.42], [4.26, 0.89, 9.67], [3.06, 12.27, 3.3], [3.38, 9.05, 10.97], [1.17, 3.07, 5.03], [1.92, 2.69, 1.36], [7.27, 0.87, 3.81], [8.42, 9.71, 6.07], [11.62, 12.03, 9.82], [8.79, 4.31, 9.89], [5.68, 11.98, 11.78], [10.76, 0.45, 5.51], [14.05, 9.28, 9.69], [0.25, 6.66, 6.79], [10.86, 6.51, 5.65], [8.65, 3.58, 13.72], [5.01, 9.04, 5.82], [7.17, 6.22, 7.18], [11.14, 8.68, 12.24], [1.64, 2.3, 11.65], [13.34, 4.91, 3.22], [8.33, 13.64, 8.26], [10.04, 3.29, 3.12], [11.0, 1.41, 9.33], [10.56, 6.37, 1.04], [3.36, 10.34, 0.44], [9.55, 12.54, 2.12], [0.85, 9.08, 3.02], [4.39, 11.76, 8.48], [7.25, 6.96, 3.74], [14.03, 10.82, 12.91], [6.9, 6.89, 0.03], [3.22, 5.56, 13.63], [5.43, 3.6, 1.41]], "Si": [[1.33, 1.1, 6.15], [8.24, 0.21, 1.86], [12.33, 7.4, 7.19], [5.02, 10.45, 10.24], [9.67, 1.09, 7.42], [3.31, 4.52, 1.52], [9.15, 1.86, 4.66], [12.77, 5.53, 1.09], [1.74, 10.87, 2.0], [12.57, 7.86, 10.69], [9.98, 13.55, 9.86], [3.57, 9.95, 7.38], [7.94, 11.53, 11.75], [10.51, 8.73, 5.42], [6.81, 9.17, 9.5], [6.75, 8.44, 7.22], [2.06, 12.53, 5.3], [0.28, 2.92, 2.93], [7.7, 11.59, 1.09], [2.02, 0.98, 9.74], [6.99, 5.61, 9.42], [0.53, 0.28, 12.34]]}}, "density": {"method": "The volume that VASP's r²SCAN+rVV10 gave after the learned potential's quench.", "known_error": "It was about 4% under the measured density in 32 chalcogenide glasses and films.", "g_per_cm3": 3.77}, "thermal_conductivity": {"method": "Calculated by the harmonic theory of Allen and Feldman, in r²SCAN+rVV10 without spin, by our plane-wave PAW DFT code. That relaxed the cell's atoms again at its volume, to 0.003 eV/Å, and found its force constants by perturbation theory, at 300 eV and Γ. They were interpolated to 4×4×4 wavevectors, with the long-ranged forces of the Born charges. A mode's diffusivity sums its couplings to the others by the heat flux, and we gave that sum's delta function a Gaussian's standard deviation of 0.5 meV, which is four spacings of the lower half of the modes. The modes have Bose–Einstein statistics, and the structure is frozen at every temperature. Anharmonicity, the long free paths of sound waves, any electrons' heat and a film's interfaces are left out.", "known_error": "It usually reads low, and it failed its check on changes. For about 35 chalcogenide glasses and films at room temperature, it gave a median of about 0.75 of the measured value, and 0.6 to 1.15 for eight in ten. Most bulk selenides read about 0.7, as did Ge₂Sb₂Te₅, the best-measured film, while one laboratory's films and two Te-rich glasses mostly read high. It followed the changes among bulk Ge–Ga–Se glasses, but among like tellurides it did worse than assuming none. Other temperatures are unchecked, and many such glasses soften or crystallise below 600 K.", "cautions": ["Some of these results are doubtful; see the notes after them."], "at_300_k_w_per_m_k": 0.178, "along_x_y_and_z_at_300_k_w_per_m_k": [0.164, 0.169, 0.2], "by_temperature_w_per_m_k": {"100 K": 0.152, "150 K": 0.165, "200 K": 0.171, "250 K": 0.175, "300 K": 0.178, "400 K": 0.18, "500 K": 0.181, "600 K": 0.182}, "notes_on_the_results": {"cautions": ["In this cell, some interpolated modes away from Γ are imaginary, and are left out."]}}, "dielectric_response": {"method": "Perturbation theory in r²SCAN+rVV10 by our DFT code, on one shifted k-point, with the ions' part from the harmonic modes at Γ. One soft mode can dominate that part in a cell.", "known_error": "These weren't checked against measurements, and defect levels in a quenched cell's gap can inflate them. In 99 chalcogenide cells the electronic constant was a median 6% above that of a method in VASP, and the static one 9%. In this cell, the program warned that the k-points may be too few for this response.", "electronic_dielectric_constant": 6.78, "static_dielectric_constant": 12.2, "mean_born_charges_e": {"As": -0.73, "Ge": 1.54, "Se": -1.44, "Si": 2.21}}, "run_times": ["r²SCAN+rVV10 relaxation, perturbation theory with a field and Allen–Feldman sums in our DFT code (98 atoms): 970 s on 16 vCPUs (AMD EPYC)."]}